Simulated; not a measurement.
{"formula": "CuZn3O(PO4)2", "space_group": "C2/m", "property": "surface energy and band edges", "of": {"face": "(1 1 0)", "termination": "O, with O at 1.01 Å beneath it as cut"}, "method": {"name": "r²SCAN on a slab, with HSE06 for the band edges that are marked so", "program": "dft", "known_error": "Magnets with a gap are untested, and on ten faces of other crystals ionisation energies were on average 0.8 eV too low in r²SCAN and 0.4 eV off in HSE06, and up to 1.7 and 1.1 too low."}, "notes": ["The slab was started in the crystal's magnetic order, and no other was tried at the face.", "The band edges are the crystal's own, and leave out the face's states in the gap.", "The moments are sizes, for each element's outermost atoms, however deep those lie. Each is within a sphere whose radius is about 0.4 of its atom's shortest bond, so a change in that bond at the face changes the value by that alone.", "The cut isn't flat, but goes round some atoms.", "The cut breaks 10.6 Zn–O (2.00 to 2.20 Å) and 3.5 Cu–O (1.99 Å) bonds per nm², for the two new faces together.", "The slab's atoms weren't shaken in DFT, so any distortion that orders the orbitals at the face may have been missed. In our tests with a U on six faces whose ions have a choice of orbitals, shaking lowered two surface energies, by 12 and 23%.", "The slab is bare and stoichiometric. A learned potential (PET-OMat) chose its cut and starting positions, from which r²SCAN relaxed it, with its middle held. A reconstruction may have been missed.", "The remaining notes are on the crystal's structure and ground state.", "r²SCAN can choose the wrong magnetic order, or give one to a crystal that really has none."], "caution": "Some of these results are doubtful; see the notes after them.", "structure": {"cell": {"a": 9.785, "b": 7.999, "c": 9.714, "beta": 119.28}, "sites": [["Cu", "4g", 0, 0.1893, 0], ["Zn", "4i", 0.1529, 0, 0.6111], ["Zn", "8j", 0.0115, 0.3044, 0.3317], ["P", "4i", 0.2415, 0, 0.3576], ["P", "4i", 0.2981, 0, 0.9989], ["O", "4h", 0, 0.179, 0.5], ["O", "4i", 0.1416, 0, 0.0055], ["O", "4i", 0.2666, 0, 0.8307], ["O", "4i", 0.3118, 0, 0.5431], ["O", "4i", 0.3821, 0, 0.3289], ["O", "8j", 0.1022, 0.3426, 0.9159], ["O", "8j", 0.1477, 0.1594, 0.2891]], "relaxed_in": "r²SCAN", "starting_structure": "a calculated one from the Materials Project", "slab": {"atoms": 180, "thickness_A": 17.5, "surface_cell": {"a": 9.71, "b": 12.64, "gamma": 112.3}}}, "values": {"surface_energy_J_per_m2": 0.77, "ionisation_energy_eV": 7.06, "electron_affinity_eV": 5.83, "ionisation_energy_hse06_eV": 8.18, "electron_affinity_hse06_eV": 4.68, "gap_at_face_eV": 0.58, "empty_surface_states_below_conduction_bottom_eV": 0.64, "tensile_surface_stress_averaged_over_directions_N_per_m": 0.6, "outer_atoms_move_out_from_slab_middle_A": {"O": -0.39}, "moment_within_spheres_of_topmost_atoms_μB": {"Cu": 0.67}, "their_moment_within_spheres_in_the_crystal_μB": {"Cu": 0.72}}, "ground_state": {"method": "r²SCAN", "program": "dft", "energy_above_hull_meV_per_atom": 36, "magnetic_order": "antiferromagnetic"}, "notes_on_the_results": {"notes": ["The surface energy isn't converged with thickness, or else the two slabs' spins or orbitals are in different states: a thinner slab gives 0.85 J/m².", "The remaining notes are on the crystal's structure and ground state.", "Without a U, the gap in r²SCAN of a compound with moments on an open d shell can be several times too narrow."]}, "run_times": {"this_property": ["The learned potential PET-OMat, first guess at the structure, which DFT may not use (60 atoms): 13 s on 4 vCPUs (AMD EPYC).", "The learned potential PET-OMat, screening and relaxations of candidate slabs, 6 runs: from 12 s (at most 96 atoms) to 29 min (at most 200 atoms, 10 faces) on 16 vCPUs (AMD EPYC), summing to 48 min.", "r²SCAN relaxation in a fixed cell, 6 runs (spin-polarised, cell with vacuum): from 2.4 min (120 atoms, 4 k-points, 8 steps) to 11 min (300 atoms, 3 k-points, 9 steps) on 16 vCPUs (AMD EPYC), summing to 31 min.", "r²SCAN single point, 11 runs (spin-polarised): from 23 s (60 atoms, 30 k-points) to 8.6 min (300 atoms, 6 k-points, cell with vacuum) on 16 vCPUs, summing to 29 min.", "r²SCAN single point with band energies, 4 runs (spin-polarised): from 20 s (60 atoms, 20 k-points, bands at 1 k-point) to 17 min (300 atoms, 6 k-points, bands at 17 k-points, cell with vacuum) on 16 vCPUs, summing to 31 min.", "HSE06 single point with band energies (60 atoms, 12 k-points, bands at 4 k-points, spin-polarised): 90 s on 32 vCPUs (AMD EPYC).", "HSE06 single point, 2 runs (120 atoms, spin-polarised, cell with vacuum): 5.0 min (2 k-points) and 14 min (4 k-points) on 16 vCPUs (AMD EPYC).", "Together these used 43 vCPU-hours.", "These runs were for 3 cuts of its faces together."]}}